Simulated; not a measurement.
{"formula": "Sc5Zr", "space_group": "P-62m", "property": "a calculation that gave no result", "of": {"calculation": "magnetocrystalline anisotropy", "settings": {"functional": "r2SCAN", "self-consistent": false}}, "method": {"name": "magnetocrystalline anisotropy, for the crystal as relaxed in r²SCAN", "program": "dft"}, "notes": ["The remaining notes are on the crystal's structure and ground state.", "r²SCAN can give a metal moments that are too large, or that the real one lacks, and can choose the wrong order."], "caution": "The crystal's structure or ground state is in some doubt; see the notes after the results.", "structure": {"cell": {"a": 5.707, "c": 5.208}, "sites": [["Sc", "2c", "1/3", "2/3", 0], ["Sc", "3g", 0.3262, 0, 0.5], ["Zr", "1a", 0, 0, 0]], "relaxed_in": "r²SCAN", "starting_structure": "a calculated one from the Alexandria database"}, "ground_state": {"method": "r²SCAN", "program": "dft", "energy_above_hull_meV_per_atom": 20, "magnetic_order": "ferrimagnetic", "kind_of_order_is_decided_in_this_method": false}, "notes_on_the_results": {"notes": ["The anisotropy is not settled, since the spins' response to spin–orbit coupling could not be solved.", "The remaining notes are on the crystal's structure and ground state.", "Another structure of this formula, one from Alexandria in space group Cm, lies 11 meV per atom below the crystal.", "The magnetic order is undecided, since the lowest states are too close to rank with confidence."]}, "run_times": {"this_calculation": ["r²SCAN single point with force-theorem magnetic anisotropy, stopped by an error (12 atoms, 196 k-points, spin-polarised): 57 s on 16 vCPUs (AMD EPYC)."]}}